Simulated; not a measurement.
{"formula": "SrPdZnGa2", "space_group": "I-4m2", "property": "orbital make-up of the electronic states", "method": {"name": "r²SCAN, with Löwdin's projections of the states", "program": "our DFT code", "known_error": "In our tests on 61 crystals, our DFT code and VASP agreed within 0.05 eV on a centre and 1 point on a share nine times in ten, but another choice of orbitals often changes a share by 10 to 60% of itself, and typically moves a centre by 0.1 eV, or by 0.3 for an early metal's d and 0.7 for a metal's p."}, "notes": ["Our DFT code projects the states on free atoms' orbitals, made orthogonal by Löwdin's method, and our own script averages over energy, so counts and shares are approximate.", "A shell's centre is the mean energy of the middle 80% of its filled states, over all its element's atoms, and its marks are the means around their 10% and 90% points. Its count includes its share of the bonds, so a formally empty shell has one too.", "In our tests against measurement (in arXiv:1505.05245 and arXiv:2007.11150), r²SCAN put the d states of Zn and Cd 1.6 to 3.2 eV too high.", "Energies are from the Fermi level, and states are counted down to −12 eV, or −17 for Zn 3d, Ga 4s and Ga 4p. A shell may have gaps between its marks, so its centre is a mean and needn't be a level. Weight in a distant band can pull a mark far out, and the centre too.", "Densities of states are of both spins, and are converged to about 5%, except beside narrow peaks and in dips. Those at the Fermi level are averaged over about 0.1 eV, so beside a steep edge they take in its tail.", "The rest of the states lies in shells that aren't named, such as most elements' outer s, or in no orbital, as between the atoms. Most metals' empty p shells aren't projected on, so their neighbours' counts and shares take in part of that weight.", "The empty d shell of Sr is projected on for the shares, and not for the counts.", "The d shell of Sr is wide enough to take in part of the neighbours' states, so its weight at the Fermi level can be too high."], "structure": {"cell": {"a": 4.442, "c": 10.242}, "sites": [["Sr", "2a", 0, 0, 0], ["Pd", "2c", 0, 0.5, 0.25], ["Zn", "2d", 0, 0.5, 0.75], ["Ga", "4e", 0, 0, 0.3715]], "relaxed_in": "r²SCAN", "starting_structure": "a calculated one from the Alexandria database"}, "values": {"filled_shells": {"Pd 4d": {"electrons_per_atom": 9.4, "centre_eV": -3.19, "lower_mark_eV": -4.3, "upper_mark_eV": -1.8}, "Zn 3d": {"electrons_per_atom": 9.9, "centre_eV": -7.5, "lower_mark_eV": -7.9, "upper_mark_eV": -7.1}, "Ga 4s": {"electrons_per_atom": 1.4, "centre_eV": -6.45, "lower_mark_eV": -8.6, "upper_mark_eV": -1.6}, "Ga 4p": {"electrons_per_atom": 2.7, "centre_eV": -2.52, "lower_mark_eV": -6.2, "upper_mark_eV": -0.4}}, "states_at_the_fermi_level_per_eV_per_atom": 0.54, "mean_states_per_eV_per_atom_in_ranges_from_the_fermi_level": {"−1.5 to 0 eV": 0.48, "−0.3 to 0 eV": 0.44, "0 to 0.3 eV": 0.5, "0 to 1.5 eV": 0.37}, "shares_at_the_fermi_level_percent": {"Ga 4p": 51, "Sr 4d": 24, "Pd 4d": 11, "Ga 4s": 5, "Zn 3d": 1, "the rest": 9}, "states_at_the_fermi_level_per_eV_per_atom_of_its_element": {"Sr 4d": 0.65, "Pd 4d": 0.29, "Zn 3d": 0.015, "Ga 4s": 0.061, "Ga 4p": 0.69}}, "ground_state": {"method": "r²SCAN", "program": "our DFT code", "energy_above_hull_meV_per_atom": 41, "magnetic_order": "none"}, "notes_on_the_results": {"notes": ["Within 1.5 eV of the Fermi level the density of states, per eV and atom and averaged over about 0.1 eV, is highest (0.63) at −1.35 eV. It stays above half of that from −1.83 to +1.18 eV, which reaches beyond those 1.5 eV. Within 1.5 eV of the Fermi level it is lowest (0.28) at the upper end of that range."]}, "run_times": {"this_property": ["Our DFT code, r²SCAN single point with density of states, 2 runs (5 atoms, 9×9×9 k-mesh, 16×16×16 k-mesh for the density of states): 61 to 63 s each on 4 vCPUs (AMD EPYC).", "Of these, the runs added for the analysis of the shells (methods run: r²SCAN) used 4.1 vCPU-minutes.", "Of these, the runs added for the analysis of the Fermi level (methods run: r²SCAN) used 4.2 vCPU-minutes.", "A calculation may also rest on runs that weren't added for it."]}}